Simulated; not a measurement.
{"material": "amorphous Hf₆₅Ta₃₅ oxide", "family": "amorphous high-κ oxides", "design": {"base": "Ta", "second": "Hf", "second_percent": 65, "third": null, "third_percent": 0, "fourth": null, "fourth_percent": 0, "nitrogen": 0}, "nominal_atomic_percent": {"Hf": 20.47, "O": 68.5, "Ta": 11.02}, "method": "One cell of this glass, which learned potentials quenched from the melt and DFT then relaxed. One cell's values scatter about the glass's. Springs kept the hot anions from pairing. So fast a quench leaves more disorder than a real glass has, and the composition may really crystallise or unmix. VASP then calculated the cells in r²SCAN+rVV10 at one k-point, without spin. A cell counts as relaxed if no force is over 0.15 eV/Å. A learned potential proposes how the ions follow a strain or a field, and directions in which it slides are pinned. That can leave one cell's modulus a fifth too high. The moduli are Voigt's averages, an upper bound. Neighbours are counted within 1.32 times the cation's usual distance to its three nearest anions, and their means are over the cations. The mean bond length averages each kind of bond's median. The formation energy is from the elements' crystals and molecules, whose runs had their own cutoff and k-meshes, with no correction. The electrons' responses are plain r²SCAN's. The spectrum is of independent electrons on a finer mesh, with the empty bands raised by HSE06's shift. Tauc's line is fitted where α is 30,000 to 200,000 per cm, and no gap is given where it ends well below the cells' lowest transitions. The index is at 633 nm, from ε∞ in a finite field, with that spectrum's dispersion.", "check_against_measurements": {"summary": "Against measurements on dense films and bulk glasses of oxides and oxynitrides, this method's mean error, and its root-mean-square error in a change, were: density 1% low and 5% (45 cases); Young's modulus 18% low and 21% (29 cases); index 1% high and 3% (34 cases); dielectric constant κ 3% low and 37% (76 cases); Tauc gap 13% low and 23% (31 cases, and 1 with no value). Over amorphous materials of all sorts, they were 1% high and 2% for 50 bond lengths, and 1% high and 13% for 53 coordination numbers. No formation energy or thermal conductivity was compared.", "properties": {"density": {"bar": "met", "least_change_taken_as_resolved": "12%"}, "Young's modulus": {"bar": "missed, with an error in a change of 21% (23% among films), against a bar of 11% and 64% for predicting no change", "least_change_taken_as_resolved": "26%"}, "refractive index": {"bar": "missed, with an error in a change of 4.1% among films, against a bar of 3.5% and 19% for predicting no change", "least_change_taken_as_resolved": "7%"}, "dielectric constant κ": {"bar": "missed, with an error in a change of 37% (45% among films), against a bar of 15% and 90% for predicting no change", "least_change_taken_as_resolved": "57%"}, "Tauc gap": {"bar": "missed, with an error in a change of 23%, against a bar of 9% and 39% for predicting no change", "least_change_taken_as_resolved": "26%"}, "mean bond length": {"bar": "missed, with an error in a change of 2.7% among films, against a bar of 2% and 22% for predicting no change", "least_change_taken_as_resolved": "4%"}, "mean coordination number": {"bar": "missed, with an error in a change of 13% (15% among films), against a bar of 10% and 69% for predicting no change", "least_change_taken_as_resolved": "17%"}}}, "atoms_in_the_cell": {"Hf": 21, "O": 67, "Ta": 10}, "density_g_per_cm3": 9.319, "youngs_modulus_gpa": 129.387, "mean_coordination": 6.258, "mean_bond_length_angstrom": 2.064, "formation_energy_ev_per_atom": -3.491, "bulk_modulus_gpa": 118.415, "shear_modulus_gpa": 49.089, "failures": [], "structure_from_the_learned_potential": {"cubic_cell_side_angstrom": 10.665, "positions_angstrom": {"Hf": [[3.49, 5.418, 7.413], [9.76, 0.783, 0.556], [6.618, 0.071, 6.577], [5.23, 6.385, 1.564], [8.341, 4.156, 4.619], [7.836, 3.896, 1.078], [1.687, 8.655, 7.254], [3.692, 9.895, 5.129], [0.416, 1.197, 8.041], [6.36, 0.317, 10.194], [0.516, 1.629, 4.719], [8.796, 9.535, 8.731], [2.384, 6.217, 4.358], [8.309, 2.976, 8.324], [7.003, 6.363, 9.405], [0.22, 4.65, 7.198], [7.042, 1.066, 3.141], [10.247, 6.573, 10.231], [2.962, 0.744, 9.981], [3.268, 2.154, 6.53], [0.25, 3.896, 2.264]], "O": [[9.351, 5.921, 4.605], [6.022, 0.342, 1.524], [1.159, 2.635, 6.392], [5.012, 8.23, 2.367], [4.593, 3.133, 3.254], [8.696, 0.668, 2.285], [2.186, 10.428, 6.421], [10.219, 6.067, 8.268], [2.787, 8.1, 5.481], [2.69, 9.625, 8.975], [2.651, 9.007, 1.073], [9.836, 2.934, 4.075], [8.943, 4.02, 6.573], [1.418, 7.471, 9.927], [9.215, 1.032, 8.99], [4.28, 5.187, 9.299], [8.216, 10.227, 10.612], [8.553, 7.718, 9.569], [9.56, 2.815, 0.899], [4.687, 0.725, 6.284], [7.708, 0.206, 4.834], [1.015, 2.006, 2.639], [4.585, 9.835, 10.593], [0.968, 1.087, 10.17], [7.175, 6.607, 1.997], [0.368, 10.381, 4.031], [0.112, 9.71, 8.303], [5.467, 8.901, 5.831], [7.219, 1.763, 7.326], [4.833, 6.104, 5.94], [4.191, 5.756, 3.314], [10.349, 3.114, 8.459], [5.898, 4.605, 0.522], [7.832, 8.054, 4.58], [9.812, 8.551, 3.415], [5.431, 7.314, 10.336], [0.654, 4.955, 0.373], [9.873, 7.099, 1.484], [10.101, 0.608, 6.14], [6.735, 5.712, 4.461], [3.28, 6.314, 0.641], [0.017, 8.442, 6.026], [3.484, 3.085, 10.35], [2.457, 1.608, 8.258], [7.068, 2.448, 10.198], [3.282, 7.36, 8.16], [6.463, 3.347, 5.267], [4.906, 1.465, 9.346], [3.505, 4.066, 5.558], [6.76, 4.425, 8.57], [6.679, 9.956, 8.501], [0.16, 9.85, 1.161], [1.909, 4.653, 8.622], [7.006, 6.918, 7.437], [8.28, 9.38, 6.762], [2.388, 3.86, 1.689], [8.488, 5.265, 10.342], [3.383, 1.05, 1.401], [2.687, 1.646, 4.508], [7.266, 3.056, 2.86], [9.051, 4.86, 2.465], [1.742, 5.837, 6.33], [1.215, 4.741, 3.795], [2.755, 9.853, 3.292], [5.031, 0.047, 3.673], [4.437, 3.414, 7.668], [1.519, 7.355, 3.034]], "Ta": [[5.258, 3.424, 9.451], [0.996, 9.116, 2.62], [2.524, 4.738, 10.474], [5.136, 4.449, 4.61], [9.47, 9.507, 5.158], [3.246, 8.081, 10.067], [6.47, 7.29, 5.733], [4.35, 9.893, 1.997], [8.791, 6.869, 3.022], [2.979, 2.339, 2.678]]}}, "structure_relaxed_by_dft": {"cubic_cell_side_angstrom": 10.571, "positions_angstrom": {"Hf": [[3.472, 5.399, 7.335], [9.676, 0.778, 0.582], [6.531, 0.103, 6.566], [5.154, 6.324, 1.582], [8.285, 4.114, 4.602], [7.727, 3.973, 1.114], [1.643, 8.535, 7.193], [3.62, 9.836, 5.089], [0.406, 1.187, 7.97], [6.335, 0.351, 10.105], [0.512, 1.595, 4.664], [8.701, 9.425, 8.655], [2.349, 6.117, 4.322], [8.257, 3.006, 8.346], [6.93, 6.299, 9.34], [0.22, 4.621, 7.089], [6.956, 1.09, 3.148], [10.175, 6.5, 10.1], [2.924, 0.718, 9.892], [3.22, 2.171, 6.475], [0.241, 3.827, 2.212]], "O": [[9.32, 5.901, 4.611], [5.98, 0.364, 1.515], [1.13, 2.631, 6.331], [5.094, 8.164, 2.385], [4.586, 3.096, 3.227], [8.618, 0.653, 2.32], [2.109, 10.344, 6.373], [10.115, 6.069, 8.126], [2.756, 8.031, 5.388], [2.644, 9.522, 8.901], [2.664, 8.91, 1.046], [9.721, 2.863, 4.027], [8.852, 3.968, 6.542], [1.482, 7.265, 9.789], [9.119, 1.017, 8.937], [4.223, 5.193, 9.219], [8.147, 10.113, 10.55], [8.467, 7.636, 9.543], [9.42, 2.804, 0.924], [4.621, 0.743, 6.252], [7.621, 0.243, 4.838], [1.003, 1.937, 2.571], [4.571, 9.747, 10.485], [0.949, 1.092, 10.101], [7.158, 6.323, 1.825], [0.368, 10.267, 3.971], [0.102, 9.596, 8.251], [5.399, 8.846, 5.785], [7.113, 1.763, 7.402], [4.849, 6.074, 5.879], [4.156, 5.711, 3.291], [10.286, 3.109, 8.414], [5.789, 4.569, 0.49], [7.731, 8.029, 4.44], [9.75, 8.443, 3.365], [5.339, 7.292, 10.239], [0.6, 4.86, 0.34], [9.79, 7.012, 1.449], [9.992, 0.597, 6.089], [6.722, 5.682, 4.387], [3.261, 6.271, 0.687], [10.556, 8.358, 5.965], [3.42, 3.084, 10.242], [2.428, 1.601, 8.191], [6.989, 2.471, 10.163], [3.34, 7.347, 8.034], [6.42, 3.299, 5.282], [4.846, 1.452, 9.262], [3.449, 4.099, 5.482], [6.66, 4.418, 8.465], [6.597, 9.827, 8.446], [0.164, 9.714, 1.105], [1.892, 4.613, 8.491], [6.958, 6.88, 7.409], [8.155, 9.243, 6.686], [2.369, 3.869, 1.678], [8.455, 5.115, 10.132], [3.387, 1.052, 1.373], [2.666, 1.62, 4.469], [7.186, 3.083, 2.876], [9.019, 4.816, 2.506], [1.713, 5.878, 6.295], [1.212, 4.583, 3.823], [2.736, 9.763, 3.24], [4.985, 0.083, 3.659], [4.386, 3.419, 7.582], [1.524, 7.216, 2.945]], "Ta": [[5.202, 3.393, 9.369], [1.007, 8.986, 2.56], [2.475, 4.744, 10.361], [5.132, 4.415, 4.573], [9.359, 9.43, 5.081], [3.331, 7.993, 9.943], [6.436, 7.276, 5.702], [4.341, 9.799, 1.974], [8.713, 6.788, 3.005], [2.956, 2.332, 2.642]]}}, "run_times": ["melt and quench on the learned potential PET-MAD-S 1.6 (with VASP's single points, to correct its pressure), 4 runs (98 to 102 atoms): 7,473 to 9,599 s each on 4 vCPUs (AMD EPYC).", "r²SCAN+rVV10 relaxation in VASP, 6 runs (98 to 102 atoms): 290 to 548 s each on 16 vCPUs (AMD EPYC, Intel Xeon).", "r²SCAN response to a field in VASP, 4 runs (98 to 102 atoms): 936 to 1,709 s each on 16 vCPUs (AMD EPYC, Intel Xeon).", "r²SCAN+rVV10 force constants in VASP, 4 runs (98 to 102 atoms): 491 to 828 s each on 16 vCPUs (AMD EPYC, Intel Xeon).", "r²SCAN+rVV10 elastic constants in VASP, 6 runs (98 to 102 atoms): 798 to 1,495 s each on 16 vCPUs (AMD EPYC).", "HSE06 levels in VASP, 4 runs (98 to 102 atoms): 180 to 216 s each on 16 vCPUs (AMD EPYC, Intel Xeon).", "r²SCAN optical spectrum in VASP, 4 runs (98 to 102 atoms): 458 to 877 s each on 16 vCPUs (AMD EPYC, Intel Xeon).", "melt and quench on the learned potential PET-MAD-S 1.6, 2 runs (102 atoms): 5,418 to 5,987 s each on 4 vCPUs (Intel Xeon)."]}